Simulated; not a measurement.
{"formula": "SrCaMgSbAs", "space_group": "Cmc2_1", "property": "point defect", "of": {"defect": "Li on Mg's site"}, "method": {"name": "r²SCAN+rVV10 supercell at one k-point, searched from several starting structures in PBEsol, corrected for its size, and set against HSE06's band edges", "program": "VASP 6.6.1, with our DFT code for the band edges and the permittivity, and pydefect 0.10.1 for the correction", "known_error": "Twenty-four acceptors' levels were 0.26 eV from measured ones on average, and mostly too deep; formation energies were 0.5 eV off for Schottky and Frenkel pairs, nearly all in halides, and a like calculation of neutral oxygen vacancies was 0.8 eV off."}, "notes": ["Charges from +1 to −1 were calculated, in a supercell of 50 atoms whose images lie 11.7 Å apart. There, at one mean-value k-point, away from Γ, VASP relaxed eight defect structures with PBEsol, and then, with r²SCAN+rVV10, the best at each charge that the defect held. A relaxation stops, often at its first step in the second functional, once it is predicted to gain under 4 meV more in the first or 8 meV in the second, and that gain is counted. One that runs out of steps may have up to 50 meV left. The size correction (after Kumagai and Oba) uses a static permittivity of 13.5 to 15.1 by axis.", "Only the nearest neighbours are listed, so longer bonds may be left out.", "The remaining notes are on the crystal's structure and ground state.", "The gap in r²SCAN+rVV10 is typically 20 to 30% too narrow, by our tests.", "With spin–orbit coupling a gap in r²SCAN+rVV10 is usually too narrow, so it needn't be nearer the real one than the gap without."], "structure": {"cell": {"a": 4.494, "b": 17.094, "c": 7.605}, "sites": [["Sr", "4a", 0, 0.2106, 0], ["Ca", "4a", 0, 0.0344, 0.3557], ["Mg", "4a", 0, 0.4036, 0.1879], ["Sb", "4a", 0, 0.4348, 0.5639], ["As", "4a", 0, 0.1676, 0.5975]], "relaxed_in": "r²SCAN+rVV10", "starting_structure": "a calculated one from the Open Quantum Materials Database"}, "values": {"host_band_gap_eV": 1.56, "stable_charges": [0, -1], "transition_levels": [{"charges": "0/-1", "above_valence_band_eV": 0.05, "below_conduction_band_eV": 1.51, "kind": "shallow acceptor"}], "formation_energy_with_fermi_level_at_valence_band_top_eV": {"0": 1.15, "-1": 1.2}, "formation_energy_with_fermi_level_in_mid_gap_eV": 0.42, "growth_for_these_energies": {"favours_the_defect": "most", "chemical_potentials_from_elements_at_0_K_eV": {"Li": -0.94, "Mg": -0.66}, "in_equilibrium_with": ["solid SrMg₂As₂ from the Materials Project", "solid LiCaSb from the Materials Project", "solid Sr₂Ca₃Sb₄ (structure by analogy)", "solid Sr₂MgSb₂ from OQMD", "solid SrCaMgAs₂ (structure by analogy)"]}}, "ground_state": {"method": "r²SCAN+rVV10", "program": "our DFT code", "energy_above_hull_meV_per_atom": 0, "magnetic_order": "none"}, "notes_on_the_results": {"notes": ["Aligned by the mean electrostatic potential, HSE06's valence-band top lies 0.20 eV below r²SCAN+rVV10's, and its conduction-band bottom 0.08 eV above r²SCAN+rVV10's, whose gap is 1.29 eV with the supercell's settings. These values leave out spin–orbit coupling, which narrows the ground state's gap by 0.14 eV. Unless it is said below, a deep level stays put while those edges move, so its depth changes by that edge's shift.", "The level (0/−1) is shallow: no deeper state of its hole was found by a search that began in PBEsol, and a hydrogen-like model with a calculated band mass of 0.78 free-electron masses binds it by roughly 0.052 eV.", "At a charge of −1, it has 2 As at 2.66 Å and 2 Sb at 2.94 Å, where Mg had 2 As at 2.65 Å and 2 Sb at 2.91 Å.", "With the Fermi level less than 0.36 eV below the conduction-band bottom its energy is below zero, so it would form until it had pushed the Fermi level back."]}, "run_times": {"this_property": ["Our DFT code, r²SCAN single point, 2 runs (10 atoms): 16 s (45 k-points) and 40 s (160 k-points) on 4 vCPUs (Intel Xeon).", "Our DFT code, r²SCAN single point with band energies, 2 runs (10 atoms, 45 k-points): 20 s (bands at 8 k-points) and 54 s (bands at 62 k-points) on 4 vCPUs (Intel Xeon).", "Our DFT code, HSE06 single point with band energies (10 atoms, 48 k-points, bands at 1 k-point): 2.4 min on 16 vCPUs (Intel Xeon).", "Our DFT code, r²SCAN single point with band energies (10 atoms, 80 k-points, bands at 4 k-points): 21 s on 4 vCPUs (Intel Xeon).", "Our DFT code, r²SCAN DFPT Γ-point phonons, permittivity and Born charges with their ground state (10 atoms, 80 k-points, further k-points of its own for the field's response): 56 s on 16 vCPUs (AMD EPYC).", "pydefect, finite-size charge corrections, 7 runs: 2 s each on 4 vCPUs (Intel Xeon), summing to 14 s.", "Its runs, timed or not, include those on the perfect crystal, and any on an element, but not those behind its hull of competing phases."]}}